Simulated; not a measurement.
{"formula": "Sr5Bi2As", "space_group": "Pnma", "property": "magnetic ground state among collinear orders", "method": {"name": "r²SCAN+rVV10", "program": "dft", "known_error": "On insulators without a U in our tests, it told rightly whether a magnet has a net moment or is an antiferromagnet in 124 of 135, missed measured ordered moments by 0.4 μB on average, and gave an order to 9 of 22 that really have none. Its competing phases and elements may have used any of our builds. Put on one zero, their energies agreed within 0.13 meV per atom in nine of ten, but about one magnetic run in fifty ended in another state."}, "notes": ["The moments are spins alone, and a site's is that within a sphere whose radius is about 0.4 of its atom's shortest bond.", "A label such as Sr1 counts that element's sites, in the structure's order.", "The values leave out spin–orbit coupling."], "caution": "Some of these results are doubtful; see the notes after them.", "structure": {"cell": {"a": 13.241, "b": 9.928, "c": 8.699}, "sites": [["Sr", "4c", 0.0022, 0.25, 0.0438], ["Sr", "4c", 0.2147, 0.25, 0.3339], ["Sr", "4c", 0.2969, 0.25, 0.8623], ["Sr", "8d", 0.0727, 0.0372, 0.6851], ["Bi", "8d", 0.1714, 0.5109, 0.0687], ["As", "4c", 0.4855, 0.25, 0.0751]], "relaxed_in": "r²SCAN+rVV10", "starting_structure": "a calculated one from the Alexandria database"}, "values": {"magnetic_order": "antiferromagnetic", "kind_of_order_is_decided_in_this_method": true, "net_moment_μB_per_formula_unit": 0.0, "site_moments_μB": {"Sr1": [0.05, -0.05], "Sr3": [0.03, -0.03], "Sr4": [0.05, -0.05], "Bi": [0.01, -0.01, 0.0], "As": [0.01, -0.01]}, "list_of_orders": [{"order": "an opposed order", "energy_meV_per_magnetic_atom": -3.4}, {"order": "the ground state's order (spins opposed in half of the Sr4–Sr4 pairs at 3.82 Å, half of the Sr3–Sr4 pairs at 4.24 Å and half of the Sr1–Sr3 pairs at 5.84 Å)", "energy_meV_per_magnetic_atom": -3.4}, {"order": "spins opposed in half of the Sr4–Sr4 pairs at 3.82 Å, none of the Sr3–Sr4 pairs at 4.24 Å and all of the Sr1–Sr3 pairs at 5.84 Å", "energy_meV_per_magnetic_atom": -2.7}, {"order": "spins opposed in all of the Sr4–Sr4 pairs at 3.82 Å, none of the Sr3–Sr4 pairs at 4.24 Å and all of the Sr1–Sr3 pairs at 5.84 Å", "energy_meV_per_magnetic_atom": -1.4}, {"order": "parallel spins", "energy_meV_per_magnetic_atom": 0}]}, "ground_state": {"method": "r²SCAN+rVV10", "program": "dft", "energy_above_hull_meV_per_atom": 0}, "notes_on_the_results": {"notes": ["By their coarse meshes of k-points, the list's energies can be several meV off.", "Spins are opposed in half of the Sr4–Sr4 pairs at 3.82 Å and in half of the Sr1–Sr4 pairs at 3.83 Å. Each spin is spread over several atoms or lies between them. The spin density's absolute value adds up to 0.94 μB per formula unit, and the moments within atomic spheres, without their signs, to 0.20. The state that counts as parallel spins has a net moment of 1.00 μB per formula unit.", "This is the lowest state found from 29 collinear starts. The list's distances and energies, per magnetic atom, are from rougher runs with fewer k-points, on the structure relaxed from parallel spins. With the full k-points, and relaxed only where that promised a gain, this state lies 1.6 meV per magnetic atom below parallel spins. Relaxing this order promised next to no gain, so its structure is the one to which the parallel start relaxed. Most of the moment lies outside the spheres of the atoms that count as magnetic, so these energies aren't couplings between those atoms' spins. The list leaves out the starts that lost their opposed spins, or that were compared only on other k-points, and some higher states. On the structure relaxed from parallel spins, this order lies 1.6 meV per magnetic atom below them with the full k-points, and 1.6 below them with a finer mesh. The atoms that count as magnetic here are 4/5 of the Sr.", "The ground state's band edges weren't searched for again with spin–orbit coupling, so its gap with that may be too wide.", "Another opposed order of its spins, which wasn't relaxed, may lie as low, and would have somewhat different moments and bands."]}}